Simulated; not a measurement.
{"formula": "Cs3Tl3CdCl8", "space_group": "R-3m", "property": "refractive index and optical absorption", "method": {"name": "r²SCAN+rVV10 by independent particles, moved to HSE06's gap, without excitons, local fields, phonons or spin–orbit coupling", "program": "dft", "known_error": "In our tests on 54 crystals with direct gaps over 1.2 eV, it missed the refractive index measured below the gap by 3% on average, while Abbe numbers were about a quarter too high, and absorption near the edge was often only half the measured."}, "notes": ["If p, d or f levels of Tl form a band edge, spin–orbit coupling mixes them, which can brighten a weak or forbidden transition, though not one that parity forbids, and can shrink the spread between polarisations.", "The onsets share the error of HSE06's gap. In our tests on ten halides of Tl or Pb, HSE06 without spin–orbit coupling missed the measured gap by 0.3 eV on average, either way.", "In our tests on five halides of Tl or Pb, HSE06's gap with the coupling was 0.4 to 1.0 eV narrower than the measured one.", "Coordinates of k are in the reciprocal axes of the conventional cell.", "The remaining notes are on the crystal's structure and ground state.", "Without spin–orbit coupling, the gap in r²SCAN+rVV10 of a halide of Tl or Pb is typically about 10% too narrow.", "With spin–orbit coupling a gap in r²SCAN+rVV10 is usually too narrow, so it needn't be nearer the real one than the gap without."], "caution": "Some of these results are doubtful; see the notes after them.", "values": {"refractive_index_at_long_wavelengths": 1.75, "electronic_permittivity": 3.07, "refractive_index_at_589_nm": 1.79, "birefringence_at_long_wavelengths": 0.004, "birefringence_at_589_nm": 0.005, "abbe_number": 28, "onset_of_direct_absorption_at_1_per_μm_eV": 4.9, "onset_above_band_gap_eV": 0.3, "onset_of_direct_absorption_at_10_per_μm_eV": 5.15, "direct_absorption_at_589_nm_per_μm": 0, "efficiency_of_an_ideal_solar_cell_0.5_μm_thick_by_direct_absorption_percent": 0.0}, "structure": {"cell": {"a": 9.483, "c": 21.448}, "sites": [["Cs", "9d", 0.5, 0, 0.5], ["Tl", "9e", 0.5, 0, 0], ["Cd", "3b", 0, 0, 0.5], ["Cl", "6c", 0, 0, 0.2583], ["Cl", "18h", 0.1321, 0.8679, 0.5726]], "relaxed_in": "r²SCAN+rVV10", "starting_structure": "a calculated one from the Alexandria database"}, "ground_state": {"method": "r²SCAN+rVV10", "program": "dft", "energy_above_hull_meV_per_atom": 69, "magnetic_order": "none"}, "notes_on_the_results": {"notes": ["Every transition is moved up by 0.60 eV, which makes the least direct gap 4.60 eV, as in HSE06. That is also its band gap.", "The transition across r²SCAN+rVV10's least direct gap, at the zone-boundary point k = (0, 0, 1.5), is weak: its Kane energy 2|p|²/m is 0.05 eV, as a mean over polarisations (0.07 across c and 0.00 along c). That is summed over the 2 transitions within about 0.03 eV of the lowest. The first transition at that point whose mean Kane energy is 1 eV or more lies 0.23 eV higher.", "Direct absorption that is under 1 per μm, but can still matter in a thick piece, begins at the least direct gap of 4.60 eV.", "Some polarisation reaches 1 per μm at 4.84 eV, and at 5.02 eV all of them do, a spread of 0.18 eV. By axis, it is first reached at 5.02 eV across c and 4.84 eV along c.", "Up to 12 eV, the mean ε₂, smoothed by 0.1 eV, has peaks of 4.6 at 6.5 eV, 4.2 at 7.3 eV, 2.6 at 10.1 eV and 2.8 at 11.0 eV.", "Spin–orbit coupling, which is left out, narrows the least direct gap by 0.25 eV, and may move the onsets by as much."]}, "run_times": {"this_property": ["HSE06 single point with band energies (15 atoms, 2×2×2 k-mesh, bands at 1 k-point): 17 s on 16 vCPUs (Intel Xeon).", "r²SCAN+rVV10 single point with independent-particle optics (15 atoms, 3×3×3 k-mesh, 165 bands, k·p interpolation between the k-points): 2.6 min on 4 vCPUs (Intel Xeon).", "r²SCAN+rVV10 single point with independent-particle optics (15 atoms, 3×3×3 k-mesh, 1 k-point for the optics, 44 empty bands): 47 s on 4 vCPUs (Intel Xeon).", "Together these used 18 vCPU-minutes."]}}